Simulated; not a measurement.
{"fragment": "SiH3OC(CH3)(CHC(CH3)(O))", "formula": "SiC5H10O2", "face": "Cu(111)", "about": "Part of a network of reactions for the thermal atomic layer deposition of Cu on itself. The slab was cut from the crystal at rev-vdW-DF2's lattice (a = 3.608 Å), and is 6.2 Å thick, with its lowest 50% of atoms held. In rev-vdW-DF2's tests of this slab with Cl, CO and an adatom, a finer k-mesh than the energies' moved an energy of adsorption by up to 0.02 eV (1.4%), a wider cell (where the site was the same) by 0.03 eV (2.2%), and more held layers by 0.04 eV (3.0%), where the percentages are of those energies' mean size.", "method": "Plane-wave PAW DFT. rev-vdW-DF2 made the structures and vibrations, from starts that learned potentials proposed, and r²SCAN+rVV10, optB88-vdW and RPBE are single points on those structures. optB88-vdW is close kin to rev-vdW-DF2, so their agreement shows little, and RPBE has no dispersion, so it binds large fragments too weakly. A star marks what is adsorbed. Each fragment is alone in its cell on a clean face, where a film that grows is crowded and rough. Energies are electronic, with no zero-point energy unless they say so. The slab is Cu64, with its lowest 32 atoms held, in a cell of 0.90 nm² by 25 Å, with a dipole correction. Its k-mesh is 2×2 shifted for structures and 4×4 shifted for energies, which are extrapolated from a Gaussian smearing of 0.2 eV. Each energy had a search for lower electronic states. rev-vdW-DF2's also tested for a magnet, and the other methods have spin only where it found one. Free molecules and solids were relaxed in rev-vdW-DF2 too, in cells and meshes of their own, and each method has one cutoff for them and the slab. Atoms count as bonded within 1.22 times the sum of their covalent radii plus 0.1 Å, and hollows of different stacking aren't told apart. Wavenumbers are with the slab held still, so by the reduced mass the stretch of a bond to one of its atoms is too low, by up to about half where that atom is much the lighter.", "search": "The learned potential PET-MAD relaxed 112 starts, which were made by bringing the free molecule down onto the face, and as that could put its centre on the slab, 72 more that were docked. It then tried 96 changes to the lowest. Another learned potential relaxed 144 more starts. DFT relaxed 5 of the proposed structures.", "known_errors": ["Against 9 binding energies of H, O and small molecules on Ru, Rh and Ir, derived from measurements, the mean absolute error was 0.33 eV (29% of the mean size) in rev-vdW-DF2, 0.49 (43%) in r²SCAN+rVV10, 0.33 (29%) in optB88-vdW and 0.29 (25%) in RPBE. In rev-vdW-DF2, all of them were too strong. RPBE's error is mostly that of NH₃ and two alkanes, which it binds too weakly or not at all. In rev-vdW-DF2, 7 differences between them of over 0.2 eV (0.61 on average) were 25% off, and 100% had the right sign. So rev-vdW-DF2 missed our pass mark (0.2 eV and 25%, with differences under 50% off and 85% right in sign). Trends between faces are barely tested. No measured case had a halogen, a precursor or a large ligand, or was on Mo or a compound.", "A random 75 early fragments were searched again, about three times as hard and from another seed. In rev-vdW-DF2 that found a state over 0.1 eV lower (3% of a mean formation energy) in 6 of them, by at most 0.8 eV. The larger ones among them had had about 50 to 65 starts on PET-MAD, where later ones have 112."], "first_starts_that_became_something_else_on_PET-MAD": {"SiH2OC(CH3)(CHC(CH3)(O))* + H*": 19}, "adsorption_energy_eV": {"reaction": "SiH3OC(CH3)(CHC(CH3)(O))(g) → SiH3OC(CH3)(CHC(CH3)(O))*", "rev-vdW-DF2": -0.69, "r²SCAN+rVV10": -1.25, "optB88-vdW": -0.7, "RPBE": 0.87, "range": "2.12 eV, 242% of their mean size (0.56 eV without RPBE)", "signs": "differ, but only by RPBE's"}, "formation_energy_eV": {"reaction": "5 CH4(g) + 2 H2O(g) + SiH4(g) → SiH3OC(CH3)(CHC(CH3)(O))* + 9 H2(g)", "rev-vdW-DF2": 4.45, "r²SCAN+rVV10": 4.58, "optB88-vdW": 4.29, "RPBE": 7.07, "range": "2.78 eV, 55% of their mean size (0.29 eV without RPBE)", "signs": "agree"}, "desorption": {"about": "Whole, by detailed balance with an ideal gas, assuming that every collision sticks with no barrier, on 15 sites a nm². It may react sooner. The adsorbate's atoms vibrate harmonically on a rigid slab, with imaginary modes and those under 50 cm⁻¹ raised to that, which understates the entropy of what is loosely bound.", "°C": [200, 300, 400], "rev-vdW-DF2_zero_point_change_on_adsorbing_eV": -0.09, "free_energy_of_adsorption_at_10_Pa_eV": {"rev-vdW-DF2": [0.56, 0.83, 1.1], "r²SCAN+rVV10": [0.0, 0.28, 0.54], "optB88-vdW": [0.55, 0.82, 1.09]}, "log10_rate_constant_per_s": {"rev-vdW-DF2": [9.9, 11.1, 12.0], "r²SCAN+rVV10": [3.9, 6.2, 7.8], "optB88-vdW": [9.7, 11.1, 11.9], "range": [6.0, 4.9, 4.2]}, "unbound_at_this_structure_or_too_weakly_bound_for_a_rate_in": ["RPBE"]}, "in_rev-vdW-DF2": {"bonded": "Si to 2 Cu; H to 1 Cu (×2)", "bonds_to_the_slab_Å": {"Si15–Cu(s)": [2.38, 2.4], "H17–Cu(s)": [1.65], "H18–Cu(s)": [1.64]}, "own_bonds_Å": {"C1–C5": 1.51, "C5–O6": 1.25, "C5–C7": 1.45, "C7–C9": 1.37, "C9–C10": 1.49, "C9–O14": 1.35, "O14–Si15": 1.71, "Si15–H16": 1.49, "Si15–H17": 1.65, "Si15–H18": 1.66}, "bader_charge_e": -0.21, "bader_charges_e": {"C1": -0.01, "C5": 0.87, "O6": -1.14, "C7": -0.06, "C9": 0.57, "C10": 0.01, "O14": -1.36, "Si15": 2.31}, "work_function_eV": {"clean": 5.02, "with_it": 4.07}, "d_band_centre_of_the_bonded_atoms_when_clean_eV": -2.44, "largest_move_of_a_slab_atom_Å": 0.11, "wavenumbers_cm-1": "25 32 41 53 77 96 115 128 139 168 189 218 240 353 374 429 462 503 521 561 589 675 712 741 804 841 939 964 993 1003 1012 1137 1160 1208 1262 1318 1325 1336 1353 1392 1394 1403 1408 1411 1502 1578 2155 2874 2933 2973 2989 3042 3070 3076", "poses_and_their_eV_above_it_on_the_structures_mesh": [["Si to 2 Cu; H to 1 Cu (×2)", 0.0], ["O to 1 Cu", 0.02]], "structure_Å": "C1 0.00 0.00 3.43; H2 0.04 -0.02 4.53; H3 0.61 0.84 3.06; H4 -1.05 0.15 3.15; C5 0.51 -1.30 2.87; O6 1.62 -1.34 2.28; C7 -0.33 -2.47 3.04; H8 -1.40 -2.31 3.16; C9 0.13 -3.76 3.16; C10 1.55 -4.18 3.33; H11 1.87 -4.78 2.46; H12 2.24 -3.33 3.43; H13 1.62 -4.84 4.21; O14 -0.74 -4.78 3.25; Si15 -1.86 -5.33 2.09; H16 -2.93 -5.93 2.93; H17 -2.54 -3.87 1.72; H18 -1.00 -6.69 1.68; Cu(s) -1.01 -6.30 0.09; Cu(s) -2.32 -4.06 0.10"}, "doubts": ["Some of these results are doubtful; see the notes after them."], "notes_on_the_results": {"doubts": ["In DFT 1 of its 5 starts didn't stay whole, and the lowest of those became SiH2OC(CH3)(CHC(CH3)(O))* + H*, so this minimum may be a high and short-lived one, whose energy is no guide to how strongly the face binds it."]}, "run_times": ["a search for a fragment's poses with the learned potential PET-MAD (82 atoms): 1,259 s on 16 vCPUs (Intel Xeon).", "relaxations with a learned potential, and not DFT (82 atoms): 35 s on one shared H100.", "rev-vdW-DF2 relaxation of a slab, 6 runs (64 to 82 atoms): 33 to 923 s each on 16 vCPUs (AMD EPYC, Intel Xeon).", "rev-vdW-DF2 single point on a slab, with a search for lower electronic states, 3 runs (64 to 82 atoms): 22 to 554 s each on 16 vCPUs (AMD EPYC).", "r²SCAN+rVV10 single point on a slab, with a search for lower electronic states, 2 runs (64 to 82 atoms): 210 to 243 s each on 16 vCPUs (AMD EPYC).", "optB88-vdW single point on a slab, with a search for lower electronic states, 2 runs (64 to 82 atoms): 73 to 198 s each on 16 vCPUs (Intel Xeon).", "RPBE single point on a slab, with a search for lower electronic states, 2 runs (64 to 82 atoms): 50 to 117 s each on 16 vCPUs (AMD EPYC, Intel Xeon).", "rev-vdW-DF2 force constants of an adsorbate by finite differences in the DFT code, 3 runs (82 atoms): 483 to 2,147 s each on 16 vCPUs (AMD EPYC, Intel Xeon)."]}